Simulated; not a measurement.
{"formula": "CdBeSe2", "space_group": "I-42d", "property": "electric field gradients and quadrupole couplings", "method": {"name": "r²SCAN", "program": "dft", "known_error": "In our tests on 74 crystals, 83 quadrupole couplings of various elements lay typically 10% from the measured ones, and within 25% four times in five, though small ones can be far off."}, "notes": ["The gradients are for atoms at rest. Vzz is the tensor's principal value of largest size. A coupling is the size of eQVzz/h, for the isotope's tabulated quadrupole moment Q (Stone, IAEA, INDC(NDS)-0833, 2021).", "The remaining notes are on the crystal's structure and ground state.", "The gap in r²SCAN is typically 20 to 30% too narrow, by our tests."], "values": {"sites": {"Cd": {"Vzz_1e21_V_per_m2": 5.23, "asymmetry": 0.0}, "Be": {"Vzz_1e21_V_per_m2": -0.041, "asymmetry": 0.0, "Vzz_axis": "along c", "isotope": "9Be", "quadrupole_coupling_size_MHz": 0.053, "highest_NQR_line_MHz": 0.026}, "Se": {"Vzz_1e21_V_per_m2": 2.25, "asymmetry": 0.74}}}, "structure": {"cell": {"a": 5.731, "c": 10.8}, "sites": [["Cd", "4a", 0, 0, 0], ["Be", "4b", 0, 0, 0.5], ["Se", "8d", 0.3088, 0.25, 0.125]], "relaxed_in": "r²SCAN", "starting_structure": "a calculated one from the Alexandria database"}, "ground_state": {"method": "r²SCAN", "program": "dft", "energy_above_hull_meV_per_atom": 29, "magnetic_order": "none"}, "run_times": {"this_property": ["r²SCAN single point with electric field gradients (8 atoms, 245 k-points): 10 s on 4 vCPUs (AMD EPYC)."]}}